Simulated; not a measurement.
{"formula": "CaGaSi", "space_group": "I4_1md", "property": "optical response and colour of a metal", "method": {"name": "r²SCAN", "program": "dft", "known_error": "In our tests on 21 metals, its reflectance near 633 nm missed the measured one by 4 percentage points in the median, but by 19 to 28 in copper, TiN and AuAl₂, and in an earlier test by 38 in VN."}, "notes": ["The spectrum is that of independent particles, without local fields or spin–orbit coupling. The free electrons' damping isn't calculated, but taken as 0.1 eV. The transitions between bands are smeared by 0.1 eV, and their lifetimes, which would smooth peaks and dips, are left out.", "A reflectance is a flat surface's at normal incidence, and the colour is that of its mirror reflection in daylight. They and ε are means over polarisations. The film is free-standing and has that mean ε, and the sunlight is AM1.5G. The sphere is far smaller than the wavelength, and a value for a range is a mean over photon energy. The dip is the lowest clear local minimum from 390 to 750 nm, and its place is only rough.", "The lowest plasmon is taken as the first energy at which ε₁ rises through zero with an ε₂ under 2, or under 5 if that zero is sharp. The strongest peak of energy loss can lie far higher. Over 8 eV ε₁ often grazes zero, so the plasmon can be many eV wide, and another zero could have counted. Its energy hasn't been tested against measurement."], "caution": "The crystal's structure or ground state is in some doubt; see the notes after the results.", "structure": {"cell": {"a": 4.198, "c": 14.387}, "sites": [["Ca", "4a", 0, 0, 0], ["Ga", "4a", 0, 0, 0.4168], ["Si", "4a", 0, 0, 0.5825]], "relaxed_in": "r²SCAN", "starting_structure": "a calculated one from the Alexandria database"}, "values": {"unscreened_plasma_energy_of_free_electrons_eV": 4.38, "least_unscreened_plasma_energy_over_polarisations_eV": 4.19, "polarisation_of_plasmon_and_onset": "none, as they are those of the mean ε", "lowest_plasmon_eV": 13.87, "interband_onset_eV": null, "reflectance_percent": {"450 nm": 40, "550 nm": 39, "633 nm": 37, "650 nm": 38}, "permittivity_at_633_nm": {"ε1": 4.2, "ε2": 11}, "dip_in_reflectance": {"wavelength_nm": 620, "reflectance_percent": 37}, "interband_ε2": {"0.5 eV": 16, "0.75 eV": 13, "1 eV": 12, "1.25 eV": 13, "1.5 eV": 12, "2 eV": 11, "3 eV": 14, "5 eV": 7.6}, "colour_CIELAB": {"L*": 69, "a*": -2, "b*": -1, "C*": 2}, "sunlight_absorbed_by_an_opaque_piece_percent": 53, "daylight_through_a_10_nm_film_percent": 36, "width_of_hyperbolic_range_eV": 0.0, "absorption_of_a_small_sphere_in_water_um2_per_um3": {"400 to 700 nm": 13, "700 to 1350 nm": 10}, "mean_interband_ε2_from_800_to_2500_nm": 13}, "ground_state": {"method": "r²SCAN", "program": "dft", "energy_above_hull_meV_per_atom": 24, "magnetic_order": "none"}, "notes_on_the_results": {"notes": ["The free electrons' plasma energy is 4.38 eV (4.5 across c and 4.2 along c). The mean ε₁ first rises through zero at 1.14 eV, but with an ε₂ of 14 that is too damped to count as a plasmon. The lowest zero that is sharp, or has little loss, is the plasmon at 13.87 eV.", "Up to 8 eV, the mean ε₂ of the transitions between bands has a local peak of 21 at 3.4 eV. It is already over 1 at 0.3 eV, the lowest energy that is looked at, so no onset is given. A clear window, in which it stays under 1 just above the plasmon, is looked for only where the plasmon lies under 5 eV.", "At 633 nm, by axis, ε is 5.7 + 7.1i across c and 1.2 + 20i along c. Depending on the polarisation, it reflects 30% across c and 52% along c, a contrast of 23 points by the unrounded values.", "Between 0.5 and 5 eV, a small sphere of it in water absorbs with its most prominent peak at 1.58 eV, where its cross-section for each volume is 13 μm² per μm³ and ε is 0.74 + 8.3i for the polarisation that absorbs most. By 5 eV that cross-section has risen further, to 68. The sphere's plasmon needs ε₁ near −3.5 and a small ε₂.", "From 0.91 eV to 1.52 eV, ε₁ is negative for one polarisation and positive for another, and that is the widest of several such stretches. But to count as hyperbolic it has to be larger in size than ε₂ in both, and no such range is 0.05 eV wide. Within that stretch it comes nearest at 1.10 eV, where ε is −3.9 + 12i across c and 5.7 + 18i along c.", "The remaining notes are on the crystal's structure and ground state.", "The crystal lies 24 meV per atom above another structure of this formula, one built by analogy with a form of CaGaGe, in space group P6_3/mmc."]}, "run_times": {"this_property": ["r²SCAN single point with independent-particle optics (6 atoms, 512 k-points, 75 bands, k·p interpolation between the k-points): 88 s on 4 vCPUs (Intel Xeon)."]}}